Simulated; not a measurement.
{"material": "amorphous In₆₆Ga₃₄ oxide", "nominal_atomic_percent": {"Ga": 13.6, "In": 26.4, "O": 60.0}, "how_its_cells_were_made": "The learned potential PET-MAD-S 1.6 cooled 6 melts of about 100 atoms (starting temperature 3200 to 3500 K) at 70 to 78 K/ps, with its pressure corrected to DFT's, to 45% of their starting temperature, and then to 300 K in a few ps. VASP, in r²SCAN+rVV10 without spin, then relaxed each glass's atoms and volume at 0 K. Springs kept the hot anions from pairing. So fast a quench leaves more disorder than a real glass has, and the composition may really crystallise or unmix.", "cell": "Number 2 of 6. One cell's values scatter about the glass's.", "atoms_in_the_cell": {"Ga": 13, "In": 27, "O": 60}, "structure": {"method": "A learned potential's quench, last relaxed in r²SCAN+rVV10 by our DFT code.", "cubic_cell_side_angstrom": 10.906, "positions_angstrom": {"Ga": [[6.16, 7.54, 8.56], [9.14, 7.36, 10.43], [9.24, 10.37, 0.48], [6.89, 6.35, 1.81], [5.6, 2.36, 8.55], [10.75, 4.47, 10.4], [2.49, 4.03, 9.03], [8.49, 5.78, 4.69], [0.7, 5.3, 4.71], [5.95, 8.71, 3.54], [4.56, 7.12, 5.92], [4.22, 4.16, 6.56], [8.33, 5.33, 8.3]], "In": [[3.72, 5.87, 3.27], [2.48, 1.44, 7.47], [2.98, 6.85, 10.43], [10.08, 0.41, 6.1], [7.69, 0.66, 3.37], [1.62, 1.19, 0.15], [3.11, 8.84, 2.55], [2.74, 3.77, 1.2], [9.29, 8.16, 6.93], [6.43, 9.35, 0.18], [10.49, 3.27, 2.66], [3.74, 9.77, 9.1], [1.62, 6.74, 7.67], [7.95, 10.87, 8.39], [0.43, 9.74, 9.0], [0.59, 10.61, 2.69], [2.48, 2.16, 4.21], [10.54, 3.72, 6.96], [9.0, 8.75, 3.45], [4.45, 0.52, 1.63], [7.39, 3.25, 5.94], [0.48, 6.64, 2.08], [6.08, 3.38, 3.0], [2.12, 9.53, 5.89], [5.74, 4.79, 10.61], [5.16, 0.58, 5.58], [7.96, 2.43, 0.57]], "O": [[3.89, 0.57, 3.81], [1.35, 5.64, 9.48], [1.18, 1.79, 2.61], [3.48, 2.0, 0.64], [8.03, 9.94, 1.85], [7.06, 4.52, 1.36], [3.29, 5.22, 7.74], [10.08, 0.34, 8.28], [3.93, 3.74, 3.01], [5.07, 6.2, 1.66], [10.58, 8.55, 2.18], [4.42, 7.89, 4.15], [2.5, 7.16, 1.48], [6.44, 1.97, 4.63], [6.28, 1.59, 1.86], [6.54, 10.14, 4.46], [0.3, 5.7, 6.46], [7.28, 7.41, 3.27], [0.8, 3.46, 4.75], [3.7, 4.85, 10.52], [9.63, 4.18, 8.87], [3.7, 2.47, 5.91], [1.38, 3.25, 10.45], [5.89, 3.75, 7.27], [8.54, 5.0, 6.48], [9.82, 3.31, 0.61], [9.83, 9.04, 10.27], [6.56, 2.99, 9.97], [1.28, 0.6, 5.87], [2.07, 8.38, 9.29], [4.97, 10.69, 10.47], [9.16, 6.98, 8.58], [1.69, 9.36, 3.94], [10.0, 5.33, 3.64], [7.1, 4.67, 4.29], [2.44, 10.4, 1.36], [9.7, 10.7, 4.02], [10.73, 0.38, 0.83], [3.06, 7.85, 6.65], [10.18, 6.12, 0.35], [3.74, 10.57, 7.02], [1.09, 4.65, 1.95], [8.48, 9.98, 6.53], [1.82, 6.46, 3.92], [6.34, 1.02, 7.5], [6.1, 7.5, 6.75], [1.37, 3.12, 7.78], [5.16, 9.31, 1.96], [9.16, 7.45, 5.06], [7.14, 9.02, 9.09], [8.61, 2.38, 2.74], [3.8, 2.57, 8.71], [9.23, 2.31, 6.17], [7.52, 7.45, 0.46], [4.72, 7.87, 9.7], [0.44, 8.69, 7.1], [2.01, 0.21, 9.21], [4.4, 5.42, 5.23], [6.76, 5.85, 9.12], [7.98, 0.48, 10.47]]}}, "density": {"method": "The volume that VASP's r²SCAN+rVV10 gave after the learned potential's quench.", "known_error": "It was 4% from the measured density (root mean square) in 45 oxide glasses and dense films.", "g_per_cm3": 6.36}, "thermal_conductivity": {"method": "Calculated by the harmonic theory of Allen and Feldman, in r²SCAN+rVV10 without spin, by our plane-wave PAW DFT code. That relaxed the cell's atoms again at its volume, to 0.003 eV/Å, and found its force constants by perturbation theory, at 500 eV and Γ. They were interpolated to 4×4×4 wavevectors, with the long-ranged forces of the Born charges. A mode's diffusivity sums its couplings to the others by the heat flux, and we gave that sum's delta function a Gaussian's standard deviation of 1 meV, which is four spacings of the lower half of the modes. The modes have Bose–Einstein statistics, and the structure is frozen at every temperature. Anharmonicity, the long free paths of sound waves, any electrons' heat and a film's interfaces are left out.", "known_error": "It usually reads low, and it failed its check on films. For about 55 bulk oxide glasses at room temperature, it gave a median 0.8 of the measured value, and 0.65 to 1.1 for eight in ten. About a quarter of those were measured as diffusivities, which we multiplied by our own heat capacities. For 19 oxide and nitride films the median was 0.8 too, but that range was 0.5 to 1.6, and it predicted the changes between one laboratory's films no better than assuming none. In–Zn and In–Ga–Zn oxides read 0.45 to 0.75, and no oxide of Hf or Zr could be checked. Other temperatures are nearly unchecked, and the cold values can be much lower still, as Si₃N₄'s was at 100 K.", "at_300_k_w_per_m_k": 0.751, "along_x_y_and_z_at_300_k_w_per_m_k": [0.723, 0.777, 0.754], "by_temperature_w_per_m_k": {"100 K": 0.436, "150 K": 0.565, "200 K": 0.652, "250 K": 0.711, "300 K": 0.751, "400 K": 0.801, "500 K": 0.827, "600 K": 0.843}}, "dielectric_response": {"method": "Perturbation theory in r²SCAN+rVV10 by our DFT code, on a shifted 2×2×2 mesh, with the ions' part from the harmonic modes at Γ. One soft mode can dominate that part in a cell.", "known_error": "These weren't themselves checked against measurements. In 356 oxide cells both constants were a median 2% above those of a method in VASP, whose static constant erred by about 25% against measured oxides. That one was 1.6 to 1.8 times too high for five of nine films with much La or Zr, and only 0.4 to 0.6 of the four highest measured constants, those of Nb₂O₅, SrTa₂O₆, LaLuO₃ and a bismuth borate.", "electronic_dielectric_constant": 4.25, "static_dielectric_constant": 16.9, "mean_born_charges_e": {"Ga": 2.94, "In": 3.24, "O": -2.1}}, "run_times": ["r²SCAN+rVV10 relaxation, perturbation theory with a field and Allen–Feldman sums in our DFT code (100 atoms): 694 s on 16 vCPUs (AMD EPYC)."]}